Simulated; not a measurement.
{"formula": "CuP2Se", "space_group": "Pbca", "property": "orbital make-up of the electronic states", "method": {"name": "r²SCAN+rVV10, with Löwdin's projections of the states", "program": "our DFT code", "known_error": "In our tests on 61 crystals, our DFT code and VASP agreed within 0.05 eV on a centre and 1 point on a share nine times in ten, but another choice of orbitals often changes a share by 10 to 60% of itself, and typically moves a centre by 0.1 eV, or by 0.3 for an early metal's d and 0.7 for a metal's p."}, "notes": ["Our DFT code projects the states on free atoms' orbitals, made orthogonal by Löwdin's method, and our own script averages over energy, so counts and shares are approximate.", "A shell's centre is the mean energy of the middle 80% of its filled states, over all its element's atoms, and its marks are the means around their 10% and 90% points. Its count includes its share of the bonds, so a formally empty shell has one too.", "Energies are from the valence-band top, and states are counted down to −12 eV, or −17 for P 3p and Se 4p. A shell may have gaps between its marks, so its centre is a mean and needn't be a level. Weight in a distant band can pull a mark far out, and the centre too.", "The shares of the highest filled and the lowest empty state are means over any states that are degenerate with them. Those within 0.3 eV can differ, since a flatter band nearby can outweigh that state.", "The rest of the states lies in shells that aren't named, such as most elements' outer s, or in no orbital, as between the atoms. Most metals' empty p shells aren't projected on, so their neighbours' counts and shares take in part of that weight.", "These states are calculated without spin–orbit coupling, which would split Se 4p.", "The remaining notes are on the crystal's structure and ground state.", "r²SCAN+rVV10 puts Cu's and Ag's filled d levels too high, so such a compound's gap is typically 0.6 to 1.1 eV too narrow, and can close."], "values": {"filled_shells": {"Cu 3d": {"electrons_per_atom": 9.7, "centre_eV": -2.69, "lower_mark_eV": -4.1, "upper_mark_eV": -1.3}, "P 3p": {"electrons_per_atom": 3.4, "centre_eV": null, "lower_mark_eV": null, "upper_mark_eV": -1.6}, "Se 4p": {"electrons_per_atom": 4.5, "centre_eV": -3.25, "lower_mark_eV": -6.3, "upper_mark_eV": -0.8}}, "shares_within_0.3_eV_of_the_valence_band_top_percent": {"Se 4p": 34, "Cu 3d": 28, "P 3p": 27, "the rest": 11}, "shares_within_0.3_eV_of_the_conduction_band_bottom_percent": {"P 3p": 43, "Se 4p": 24, "Cu 3d": 5, "the rest": 28}, "shares_of_the_highest_filled_state_percent": {"Se 4p": 38, "Cu 3d": 27, "P 3p": 25, "the rest": 10}, "shares_of_the_lowest_empty_state_percent": {"P 3p": 35, "Se 4p": 24, "Cu 3d": 8, "the rest": 33}}, "structure": {"cell": {"a": 5.596, "b": 6.492, "c": 16.638}, "sites": [["Cu", "8c", 0.1613, 0.0742, 0.1205], ["P", "8c", 0.1975, 0.7161, 0.4072], ["P", "8c", 0.1959, 0.52, 0.996], ["Se", "8c", 0.0095, 0.7447, 0.6807]], "relaxed_in": "r²SCAN+rVV10", "starting_structure": "a calculated one from the Materials Cloud three-dimensional crystals database, as copied in the data set Massive Atomic Diversity"}, "ground_state": {"method": "r²SCAN+rVV10", "program": "our DFT code", "energy_above_hull_meV_per_atom": 0, "magnetic_order": "none"}, "notes_on_the_results": {"notes": ["Part of P 3p lies far down, among the s bands, which pull its lower mark down to −11.4 eV, and can pull its centre too, which comes out at −5.33 eV, so neither is given as a value."]}, "run_times": {"this_property": ["Our DFT code, r²SCAN+rVV10 single point with density of states (32 atoms, 90 k-points, 360-point k-mesh for the density of states): 92 s on 16 vCPUs (AMD EPYC)."]}}